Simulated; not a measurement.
{"formula": "Gd3ZnAlS7", "space_group": "P6_3", "property": "lattice thermal conductivity", "of": {"temperature_K": 300}, "method": {"name": "the phonons' Boltzmann equation with three-phonon, four-phonon and isotope scattering but none by spins, and wave-like tunnelling between branches, on forces from r²SCAN", "program": "The DFT code, phono3py 4.13 and FourPhonon 1.3, with our own scripts for the force constants", "known_error": "In our test of r²SCAN near 300 K on 44 crystals that are bonded in three dimensions, it lay typically 13% above single crystals' measured values and 50% above polycrystals', and one in ten was off by a factor of 2. None of those was a metal or a magnet, or held hydrogen."}, "notes": ["The crystal is taken as perfectly ordered, and any mixing of its elements on one kind of site, as in a solid solution, would usually lower the conductivity, and greatly if their masses differ widely.", "The conductivity is a mean over directions, for the perfect lattice as it is at 0 K, whether or not that survives to this temperature.", "The force constants were fitted to the forces in 58 randomly displaced supercells, with Born charges found by perturbation theory with PBEsol, on the crystal as relaxed in that.", "The strongest bonds set the cubic forces' share, which says little of a loosely held atom.", "The carriers' medians are weighted by the heat that each mode carries, and that of the free path needn't be the product of the other two. These medians follow whichever modes still carry the heat, so more scattering can raise them.", "Branches are counted from the lowest at each wavevector.", "The phonons' mesh has 225 wavevectors, and a listed mode's share of the heat is that of all its equivalent wavevectors together. The modes nearest Γ also stand for the longer waves that the mesh misses, so their shares, and those of the lowest frequencies, depend on the mesh.", "Tunnelling between branches is in the conductivity, and is left out of the shares of the heat and of the medians.", "The heat capacity and the diffusivity too are the vibrations' alone.", "Wavevectors q are in the reciprocal axes of the conventional cell.", "The remaining notes are on the crystal's structure and ground state.", "The gap in r²SCAN is typically 20 to 30% too narrow, by our tests.", "r²SCAN can choose the wrong magnetic order, or give one to a crystal that really has none."], "caution": "The crystal's structure or ground state is in some doubt; see the notes after the results.", "structure": {"cell": {"a": 9.785, "c": 6.21}, "sites": [["Gd", "6c", 0.1524, 0.3792, 0], ["Zn", "2a", 0, 0, 0.1602], ["Al", "2b", "1/3", "2/3", 0.4224], ["S", "2b", "1/3", "2/3", 0.7843], ["S", "6c", 0.0948, 0.572, 0.2686], ["S", "6c", 0.1099, 0.2561, 0.5795]], "relaxed_in": "r²SCAN", "starting_structure": "a calculated one from the Materials Project"}, "values": {"conductivity_W_per_m_K": 1.5, "conductivity_by_axis_W_per_m_K": {"a": 1.2, "b": 1.2, "c": 2.1}, "isotopically_pure_conductivity_W_per_m_K": 1.5, "conductivity_in_100_nm_grains_W_per_m_K": 1.1, "conductivity_by_axis_within_one_100_nm_grain_W_per_m_K": {"a": 0.91, "b": 0.91, "c": 1.6}, "frequency_below_which_heat_is_carried_in_100_nm_grains_cm-1": {"50%": 42, "90%": 110}, "percent_of_heat_by_the_lowest_three_branches_in_100_nm_grains": 62, "lattice_thermal_diffusivity_mm2_per_s": 0.84, "isochoric_heat_capacity_MJ_per_m3_K": 1.75, "heat_carriers": {"median_free_path_nm": 26, "median_speed_km_per_s": 2.0, "median_lifetime_ps": 12, "percent_of_heat_capacity_that_carries_half_the_heat": 0.6}, "frequency_below_which_heat_is_carried_cm-1": {"50%": 38, "90%": 88}, "percent_of_heat_by_frequency_cm-1": {"0 to 20": 10, "20 to 40": 43, "40 to 60": 23, "60 to 80": 12, "80 to 100": 3, "100 to 120": 2, "120 to 140": 1, "over 140": 5}, "percent_of_heat_by_branch": {"1": 24, "2": 26, "3": 20, "4": 3, "5": 3, "6": 2, "7 to 72": 22}, "modes_that_carry_the_most_heat": [{"branch": 3, "at": "q = (1/5, 0, 1/9)", "equivalent_wavevectors": 12, "frequency_cm-1": 42, "speed_km_per_s": 3.3, "lifetime_ps": 12, "percent_of_heat": 6.9}, {"branch": 2, "at": "q = (1/5, 0, 1/9)", "equivalent_wavevectors": 12, "frequency_cm-1": 26, "speed_km_per_s": 2.4, "lifetime_ps": 19, "percent_of_heat": 6.3}, {"branch": 2, "at": "q = (1/5, 0, 0)", "equivalent_wavevectors": 6, "frequency_cm-1": 21, "speed_km_per_s": 2.5, "lifetime_ps": 27, "percent_of_heat": 5.9}, {"branch": 3, "at": "q = (0, 0, 1/9)", "equivalent_wavevectors": 2, "frequency_cm-1": 24, "speed_km_per_s": 4.0, "lifetime_ps": 38, "percent_of_heat": 5.1}, {"branch": 3, "at": "q = (1/5, 0, 0)", "equivalent_wavevectors": 6, "frequency_cm-1": 34, "speed_km_per_s": 3.3, "lifetime_ps": 14, "percent_of_heat": 5.1}, {"branch": 1, "at": "q = (1/5, 0, 0)", "equivalent_wavevectors": 6, "frequency_cm-1": 20, "speed_km_per_s": 2.4, "lifetime_ps": 25, "percent_of_heat": 4.9}, {"branch": 1, "at": "q = (1/5, 0, 1/9)", "equivalent_wavevectors": 12, "frequency_cm-1": 22, "speed_km_per_s": 2.0, "lifetime_ps": 22, "percent_of_heat": 4.9}, {"branch": 1, "at": "q = (1/5, 0, 2/9)", "equivalent_wavevectors": 12, "frequency_cm-1": 32, "speed_km_per_s": 2.2, "lifetime_ps": 14, "percent_of_heat": 2.9}], "heat_capacity_weighted_anharmonic_linewidth_percent_of_frequency": 2.0, "cubic_forces_at_classical_thermal_displacements_percent_of_harmonic": 18, "four_phonon_percent_of_heat_carrying_phonons_scattering": 8, "tunnelling_percent_of_conductivity": 15}, "ground_state": {"method": "r²SCAN", "program": "dft", "energy_above_hull_meV_per_atom": 41, "magnetic_order": "antiferromagnetic", "kind_of_order_is_decided_in_this_method": false}, "notes_on_the_results": {"notes": ["The forces are those of the antiferromagnetic state that was calculated, at 0 K. Its spins then have less symmetry than the crystal, so the fit averages the force constants over their domains, and misses the harmonic forces by 0.5%. Heat that the spins carry is left out, and so is their scattering of phonons. That scattering would lower the lattice's part, above all where the spins are disordered. In our test at 300 K, MnF₂, MnO and MnTe, and NiO and Fe₂O₃ with a U, came out at 0.7 to 1.4 times their measured conductivities, but Cr₂O₃ at 3.4 times.", "The conductivity would be 8% higher without four-phonon scattering, and unchanged in the relaxation-time approximation.", "Our own correction for the longest sound waves, which phono3py's mesh samples poorly, gives 14% of the conductivity.", "The grains' walls are taken to scatter every phonon. The conductivity in grains includes 0.22 W/(m K) of tunnelling, which was calculated again with the walls' scattering added to the modes' widths. The values by axis within one grain include tunnelling.", "Tunnelling isn't calculated again for the mean values without four-phonon scattering and with one isotope of each element, but is held at 0.22 W/(m K).", "By the fitted force constants, the lowest optical mode at Γ is 43 cm⁻¹, with 70% of its kinetic energy on Zn and 24% on Gd; and the lowest mode of the waves that double the cell, at M, is 38 cm⁻¹, with 76% of its kinetic energy on Zn and 16% on Gd. Under 40 cm⁻¹ the fit can be off by tens of cm⁻¹, and can hide a weak instability. A mode can be low because its atoms are heavy, so these shares needn't show which atom is held most loosely.", "A separate calculation of its harmonic spectrum, by frozen waves, found no imaginary mode at its own wavevectors.", "The remaining notes are on the crystal's structure and ground state.", "The crystal's relaxation moved far from the starting structure.", "The magnetic order is undecided, since the lowest states are too close to rank with confidence."]}, "run_times": {"this_property": ["Drawing of randomly displaced supercells: 1 s on 4 vCPUs (AMD EPYC).", "r²SCAN single point, 62 runs (spin-polarised): from 27 s (72 atoms, 3 k-points) to 3.8 min (120 atoms, 12 k-points) on 16 vCPUs (AMD EPYC), summing to 60 min.", "PBEsol single point, 2 runs (24 atoms, spin-polarised): 25 s (36 k-points) and 43 s (80 k-points) on 16 vCPUs (AMD EPYC).", "PBEsol relaxation (24 atoms, 36 k-points, spin-polarised, 9 steps): 57 s on 16 vCPUs (AMD EPYC).", "PBEsol single point with band energies, 3 runs (24 atoms, 80 k-points, spin-polarised): from 29 s (bands at 8 k-points) to 94 s (bands at 106 k-points) on 16 vCPUs (AMD EPYC), summing to 3.0 min.", "PBEsol DFPT permittivity and Born charges with their ground state (24 atoms, 36 k-points, further k-points of its own for the field's response, spin-polarised): 4.8 min on 16 vCPUs (AMD EPYC).", "phono3py and FourPhonon, phonon Boltzmann transport with three-phonon scattering and randomly sampled four-phonon processes, after a fit of force constants to given forces (24 atoms, 225 three-phonon q-points): 9.8 min on 16 vCPUs (AMD EPYC).", "Together these used 21 vCPU-hours."]}}